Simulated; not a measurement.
{"fragment": "CH3C(CH2)(CH3)NH2", "formula": "C4H10N", "face": "Rh(111)", "about": "Part of a network of reactions for the thermal atomic layer deposition of Rh on itself. The slab was cut from the crystal at rev-vdW-DF2's lattice (a = 3.811 Å), and is 6.6 Å thick, with its lowest 50% of atoms held. In rev-vdW-DF2's tests of this slab with Cl, CO and an adatom, a finer k-mesh than the energies' moved an energy of adsorption by up to 0.01 eV (0.6%), a wider cell (where the site was the same) by 0.04 eV (2.1%), and more held layers by 0.06 eV (3.0%), where the percentages are of those energies' mean size. The clean slab has no moment in rev-vdW-DF2, but r²SCAN+rVV10 has a magnetic state that is 3 meV an atom lower, which isn't used.", "method": "Plane-wave PAW DFT. rev-vdW-DF2 made the structures and vibrations, from starts that learned potentials proposed, and r²SCAN+rVV10, optB88-vdW and RPBE are single points on those structures. optB88-vdW is close kin to rev-vdW-DF2, so their agreement shows little, and RPBE has no dispersion, so it binds large fragments too weakly. A star marks what is adsorbed. Each fragment is alone in its cell on a clean face, where a film that grows is crowded and rough. Energies are electronic, with no zero-point energy unless they say so. The slab is Rh64, with its lowest 32 atoms held, in a cell of 1.01 nm² by 25 Å, with a dipole correction. Its k-mesh is 2×2 shifted for structures and 3×3 shifted for energies, which are extrapolated from a Gaussian smearing of 0.2 eV. Each energy had a search for lower electronic states. rev-vdW-DF2's also tested for a magnet, and the other methods have spin only where it found one. Free molecules and solids were relaxed in rev-vdW-DF2 too, in cells and meshes of their own, and each method has one cutoff for them and the slab. Atoms count as bonded within 1.22 times the sum of their covalent radii plus 0.1 Å, and hollows of different stacking aren't told apart. Wavenumbers are with the slab held still, so by the reduced mass the stretch of a bond to one of its atoms is too low, by up to about half where that atom is much the lighter.", "search": "The learned potential PET-MAD relaxed 112 starts, which were made by docking it at random sites. It then tried 96 changes to the lowest. Another learned potential relaxed 144 more starts. DFT relaxed 2 of the proposed structures.", "known_errors": ["Against 9 binding energies of H, O and small molecules on Ru, Rh and Ir, derived from measurements, the mean absolute error was 0.33 eV (29% of the mean size) in rev-vdW-DF2, 0.49 (43%) in r²SCAN+rVV10, 0.33 (29%) in optB88-vdW and 0.29 (25%) in RPBE. In rev-vdW-DF2, all of them were too strong. RPBE's error is mostly that of NH₃ and two alkanes, which it binds too weakly or not at all. In rev-vdW-DF2, 7 differences between them of over 0.2 eV (0.61 on average) were 25% off, and 100% had the right sign. So rev-vdW-DF2 missed our pass mark (0.2 eV and 25%, with differences under 50% off and 85% right in sign). Trends between faces are barely tested. No measured case had a halogen, a precursor or a large ligand, or was on Mo or a compound.", "A random 75 early fragments were searched again, about three times as hard and from another seed. In rev-vdW-DF2 that found a state over 0.1 eV lower (3% of a mean formation energy) in 6 of them, by at most 0.8 eV. The larger ones among them had had about 50 to 65 starts on PET-MAD, where later ones have 112."], "first_starts_that_became_something_else_on_PET-MAD": {"CH3CH2C(CH3)NH2*": 1}, "formation_energy_eV": {"reaction": "4 CH4(g) + NH3(g) → CH3C(CH2)(CH3)NH2* + 4.5 H2(g)", "rev-vdW-DF2": 1.66, "r²SCAN+rVV10": 1.78, "optB88-vdW": 1.62, "RPBE": 3.66, "range": "2.04 eV, 94% of their mean size (0.16 eV without RPBE)", "signs": "agree"}, "in_rev-vdW-DF2": {"bonded": "C to 1 Rh; N to 1 Rh", "bonds_to_the_slab_Å": {"C1–Rh(s)": [2.1], "N13–Rh(s)": [2.13]}, "own_bonds_Å": {"C1–C4": 1.53, "C4–C5": 1.54, "C4–C9": 1.52, "C4–N13": 1.51}, "bader_charge_e": 0.03, "bader_charges_e": {"C1": -0.13, "C4": 0.32, "C5": 0.01, "C9": 0.01, "N13": -0.93}, "work_function_eV": {"clean": 5.43, "with_it": 4.2}, "d_band_centre_of_the_bonded_atoms_when_clean_eV": -1.77, "largest_move_of_a_slab_atom_Å": 0.14, "wavenumbers_cm-1": "65 85 91 147 168 228 241 286 346 379 420 531 569 589 653 742 865 888 925 970 1011 1028 1066 1100 1138 1202 1294 1341 1360 1372 1381 1417 1438 1446 1557 2784 2887 2927 2957 2961 2995 3013 3020 3289 3365", "structure_Å": "C1 0.00 0.00 2.22; H2 -0.90 -0.49 2.62; H3 -0.11 1.09 2.39; C4 1.24 -0.51 2.96; C5 1.29 0.14 4.36; H6 1.33 1.24 4.27; H7 0.38 -0.12 4.93; H8 2.16 -0.21 4.93; C9 1.24 -2.03 3.13; H10 0.36 -2.35 3.69; H11 1.20 -2.55 2.15; H12 2.15 -2.38 3.65; N13 2.49 -0.10 2.23; H14 3.30 -0.59 2.61; H15 2.65 0.91 2.38; Rh(s) -0.11 -0.24 0.14; Rh(s) 2.59 -0.25 0.10"}, "run_times": ["a search for a fragment's poses with the learned potential PET-MAD (79 atoms): 704 s on 16 vCPUs (AMD EPYC).", "relaxations with a learned potential, and not DFT (79 atoms): 22 s on one shared H100.", "rev-vdW-DF2 relaxation of a slab, 3 runs (64 to 79 atoms): 27 to 264 s each on 16 vCPUs (AMD EPYC).", "rev-vdW-DF2 single point on a slab, with a search for lower electronic states, 3 runs (64 to 79 atoms): 18 to 436 s each on 16 vCPUs (AMD EPYC).", "r²SCAN+rVV10 single point on a slab, with a search for lower electronic states, 2 runs (64 to 79 atoms): 101 to 211 s each on 16 vCPUs (AMD EPYC).", "optB88-vdW single point on a slab, with a search for lower electronic states, 2 runs (64 to 79 atoms): 40 to 72 s each on 16 vCPUs (AMD EPYC).", "RPBE single point on a slab, with a search for lower electronic states, 2 runs (64 to 79 atoms): 29 to 60 s each on 16 vCPUs (AMD EPYC).", "rev-vdW-DF2 force constants of an adsorbate by finite differences in the DFT code, 3 runs (79 atoms): 545 to 723 s each on 16 vCPUs (AMD EPYC)."]}